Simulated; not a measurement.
{"formula": "CoVO4", "space_group": "Cmcm", "property": "lattice thermal conductivity", "of": {"temperature_K": 300}, "method": {"name": "the phonons' Boltzmann equation with three-phonon, four-phonon and isotope scattering, and wave-like tunnelling between branches, on forces from r²SCAN+U", "program": "The DFT code, phono3py 4.13 and FourPhonon 1.3, with our own scripts for the force constants", "known_error": "In our test of r²SCAN near 300 K on 44 crystals that are bonded in three dimensions, it lay typically 13% above single crystals' measured values and 50% above polycrystals', and one in ten was off by a factor of 2."}, "notes": ["The conductivity is a mean over directions, for the perfect lattice as it is at 0 K, whether or not that survives to this temperature.", "The force constants were fitted to the forces in 118 randomly displaced supercells, with Born charges found by perturbation theory with r²SCAN+U.", "The strongest bonds set the cubic forces' share, which says little of a loosely held atom.", "The carriers' medians are weighted by the heat that each mode carries, and that of the free path needn't be the product of the other two. These medians follow whichever modes still carry the heat, so more scattering can raise them.", "Branches are counted from the lowest at each wavevector.", "The phonons' mesh has 810 wavevectors, and a listed mode's share of the heat is that of all its equivalent wavevectors together. The modes nearest Γ also stand for the longer waves that the mesh misses, so their shares, and those of the lowest frequencies, depend on the mesh.", "Tunnelling between branches is in the conductivity, and is left out of the shares of the heat and of the medians.", "The grains' walls are taken to scatter every phonon. The values by axis within one grain include tunnelling.", "The crystal is taken as perfectly ordered, and any mixing of its elements on one kind of site, as in a solid solution, would usually lower the conductivity, and greatly if their masses differ widely.", "An element's sites are numbered in the order in which the structure lists them.", "Wavevectors q are in the reciprocal axes of the conventional cell.", "The remaining notes are on the crystal's structure and ground state.", "In a compound of low-spin Fe, Co or Ni without moments, the gap in r²SCAN+U can be too wide as well as too narrow."], "caution": "The crystal's structure or ground state is in some doubt; see the notes after the results.", "structure": {"cell": {"a": 5.451, "b": 8.128, "c": 5.763}, "sites": [["Co", "4a", 0, 0, 0], ["V", "4c", 0, 0.3536, 0.25], ["O", "8f", 0, 0.2306, 0.0228], ["O", "8g", 0.2308, 0.9828, 0.25]], "relaxed_in": "r²SCAN+U (U = 2.3 eV on Co and 1 eV on V)", "starting_structure": "a calculated one from the Materials Project"}, "values": {"conductivity_W_per_m_K": 35, "conductivity_by_axis_W_per_m_K": {"a": 33, "b": 33, "c": 40}, "isotopically_pure_conductivity_W_per_m_K": 35, "conductivity_in_100_nm_grains_W_per_m_K": 18, "conductivity_by_axis_within_one_100_nm_grain_W_per_m_K": {"a": 17, "b": 17, "c": 20}, "frequency_below_which_heat_is_carried_in_100_nm_grains_cm-1": {"50%": 135, "90%": 311}, "percent_of_heat_by_the_lowest_three_branches_in_100_nm_grains": 61, "lattice_thermal_diffusivity_mm2_per_s": 13, "isochoric_heat_capacity_MJ_per_m3_K": 2.67, "heat_carriers": {"median_free_path_nm": 93, "median_speed_km_per_s": 3.9, "median_lifetime_ps": 22, "percent_of_heat_capacity_that_carries_half_the_heat": 1.7}, "frequency_below_which_heat_is_carried_cm-1": {"50%": 100, "90%": 266}, "percent_of_heat_by_frequency_cm-1": {"0 to 50": 19, "50 to 100": 31, "100 to 150": 26, "150 to 200": 9, "200 to 250": 4, "250 to 300": 6, "300 to 350": 3, "over 350": 3}, "percent_of_heat_by_branch": {"1": 26, "2": 30, "3": 22, "4": 4, "5": 3, "6": 2, "7 to 36": 13}, "modes_that_carry_the_most_heat": [{"branch": 3, "at": "q = (0, 0, 1/9)", "equivalent_wavevectors": 2, "frequency_cm-1": 43, "speed_km_per_s": 6.6, "lifetime_ps": 150, "percent_of_heat": 2.3}, {"branch": 2, "at": "q = (1/9, 0, 1/9)", "equivalent_wavevectors": 4, "frequency_cm-1": 40, "speed_km_per_s": 4.3, "lifetime_ps": 160, "percent_of_heat": 2.0}, {"branch": 2, "at": "q = (1/9, 1/5, 1/9)", "equivalent_wavevectors": 8, "frequency_cm-1": 53, "speed_km_per_s": 4.3, "lifetime_ps": 76, "percent_of_heat": 1.8}, {"branch": 3, "at": "q = (1/9, 0, 0)", "equivalent_wavevectors": 2, "frequency_cm-1": 53, "speed_km_per_s": 7.7, "lifetime_ps": 72, "percent_of_heat": 1.6}, {"branch": 3, "at": "q = (1/9, 1/5, 1/9)", "equivalent_wavevectors": 8, "frequency_cm-1": 85, "speed_km_per_s": 6.5, "lifetime_ps": 30, "percent_of_heat": 1.6}, {"branch": 1, "at": "q = (0, 0, 1/9)", "equivalent_wavevectors": 2, "frequency_cm-1": 25, "speed_km_per_s": 3.9, "lifetime_ps": 300, "percent_of_heat": 1.6}, {"branch": 3, "at": "q = (0, 1/5, 0)", "equivalent_wavevectors": 2, "frequency_cm-1": 52, "speed_km_per_s": 6.2, "lifetime_ps": 81, "percent_of_heat": 1.6}, {"branch": 3, "at": "q = (0, 1/5, 1/9)", "equivalent_wavevectors": 4, "frequency_cm-1": 71, "speed_km_per_s": 6.6, "lifetime_ps": 47, "percent_of_heat": 1.5}], "heat_capacity_weighted_anharmonic_linewidth_percent_of_frequency": 0.7, "cubic_forces_at_classical_thermal_displacements_percent_of_harmonic": 13, "four_phonon_percent_of_heat_carrying_phonons_scattering": 2, "tunnelling_percent_of_conductivity": 1}, "ground_state": {"method": "r²SCAN+U", "program": "dft", "energy_above_hull_meV_per_atom": 38, "magnetic_order": "none"}, "notes_on_the_results": {"notes": ["The conductivity would be 2% higher without four-phonon scattering, and unchanged in the relaxation-time approximation.", "Our own correction for the longest sound waves, which phono3py's mesh samples poorly, gives 11% of the conductivity.", "By the fitted force constants, the lowest optical mode at Γ is 182 cm⁻¹, moving the atoms mostly along c, with 51% of its kinetic energy on V and 49% on O (48% on O1); and the lowest mode of the waves that double the cell, at q = (1/2, 1/2, 0), is 101 cm⁻¹, with 37% of its kinetic energy on Co, 36% on O (20% on O1 and 16% on O2) and 27% on V. A mode can be low because its atoms are heavy, so these shares needn't show which atom is held most loosely.", "A separate calculation of its harmonic spectrum, by frozen waves, found no imaginary mode at its own wavevectors.", "The remaining notes are on the crystal's structure and ground state.", "Only estimates put some other structures of this formula higher, so one may still be lower. They rest partly on a stored DFT result in the DFT code's r²SCAN+U+rVV10, shifted by a fit to the scale of the DFT code's r²SCAN+U, and partly on a structure that a learned potential relaxed, and DFT didn't."]}, "run_times": {"this_property": ["Drawing of randomly displaced supercells: 2 s on 4 vCPUs (AMD EPYC).", "r²SCAN+U single point, 104 runs: from 6 s (48 atoms, 12 k-points) to 38 s (60 atoms, 9 k-points) on 16 vCPUs, summing to 22 min.", "r²SCAN+U single point, 18 runs (36 atoms): from 22 s (12 k-points) to 37 s (18 k-points) on 4 vCPUs (Intel Xeon), summing to 9.3 min.", "r²SCAN+U DFPT permittivity and Born charges with their ground state (12 atoms, 128 k-points, further k-points of its own for the field's response): 13 s on 16 vCPUs (AMD EPYC).", "phono3py and FourPhonon, phonon Boltzmann transport with three-phonon scattering and randomly sampled four-phonon processes, after a fit of force constants to given forces (12 atoms, 810 three-phonon q-points): 7.6 min on 16 vCPUs (AMD EPYC).", "Together these used 8.5 vCPU-hours."]}}